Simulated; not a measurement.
{"formula": "CrCl2", "space_group": "Pnnm", "property": "relaxed structure and ground state", "method": {"name": "r²SCAN+rVV10", "program": "dft", "in_general": "The crystal is relaxed with density functional theory in a plane-wave PAW code, using r²SCAN+rVV10, with spin. That is r²SCAN, a meta-GGA functional, with the nonlocal rVV10 term for dispersion forces. DFT starts from a learned potential's guess (PET-MAD or PET-OMat) where that lies near the starting structure, and from the starting structure too where the guess goes far. A few collinear magnetic orders are tried wherever a moment survives, and the relaxation keeps the starting symmetry unless such an order lowers it. All this is at 0 K, for perfectly ordered crystals, without zero-point energy, spin–orbit coupling or a Hubbard U."}, "structure": {"cell": {"a": 5.889, "b": 6.554, "c": 3.438}, "sites": [["Cr", "2a", 0, 0, 0], ["Cl", "4g", 0.2691, 0.3594, 0]], "relaxed_in": "r²SCAN+rVV10", "starting_structure": "a measured one from the Crystallography Open Database", "before_relaxation": {"space_group": "Pnnm", "cell": {"a": 5.957, "b": 6.621, "c": 3.48}, "sites": [["Cr", "2a", 0, 0, 0], ["Cl", "4g", 0.27, 0.359, 0]]}}, "values": {"volume_Å3_per_atom": 22.11, "density_g_per_cm3": 3.08, "formation_energy_eV_per_atom": -1.449, "cohesive_energy_eV_per_atom": 3.57, "band_gap_eV": 1.34, "least_direct_gap_eV": 1.4, "magnetic_order": "antiferromagnetic", "net_spin_moment_μB_per_formula_unit": 0.0, "largest_atomic_spin_moment_μB": 3.39}, "measured": ["Measured at an unlisted temperature: a = 5.957 Å, b = 6.621 Å and c = 3.480 Å (Tracy et al., Acta Crystallographica 14, 927, 1961; COD 2310476). The relaxed volume is 3.3% smaller. In the measured cell, the relaxed fractional coordinates put every atom within 0.01 Å of its measured place."], "notes_on_the_results": {"notes": ["Relaxed CrCl₂: space group Pnnm, 6 atoms in the primitive cell, 22.11 Å³ per atom, 3.08 g/cm³", "Neighbours: Cr has 6 Cl (4 at 2.38 and 2 at 2.84 Å) [CrCl₆ octahedron, uneven bonds]. Cl has 3 Cr (2 at 2.38 and 1 at 2.84 Å, the nearest two 93° apart). The shortest Cr–Cr distance is 3.44 Å.", "Formation energy: −1.449 eV per atom, from antiferromagnetic bcc Cr (space group Im-3m) and Cl₂ molecules.", "Cohesive energy: 3.57 eV per atom, from free atoms. The elements' own are Cr 3.75, Cl 1.31. The calculated values leave out spin–orbit coupling, which lowers the cohesive energy of this crystal by 0.02 eV per atom, to 3.55. That estimate has only the changes in the elements' own cohesive energies.", "Magnetism: antiferromagnetic, with no net moment. Spins are opposed in all of the Cr–Cr pairs at 3.44 Å and in half at 4.73 Å. The spins form (111) layers 1.4 Å apart, two up and two down. The moments within atomic spheres, whose radii are about 0.4 of each atom's shortest bond and so grow with it, are Cr ±3.39 μB.", "This is the lowest state found from 13 collinear starts. On the structure relaxed from parallel spins, rougher runs with fewer k-points give the states these energies in meV per Cr, by the share of Cr–Cr pairs that are opposed: this order (all at 3.48 Å, all at 5.89 Å and all at 6.52 Å), −8.6; all at 3.48 Å, half at 5.89 Å and all at 6.52 Å, −8.2; all at 3.48 Å, all at 5.89 Å and half at 6.52 Å, −8.1; all at 3.48 Å, half at 5.89 Å and half at 6.52 Å, −8.0; parallel, 0. With each relaxed and with the full k-points, this state lies 12.0 meV per Cr below parallel spins. The list leaves out further states, from −7.9 up.", "Band gap (r²SCAN+rVV10): 1.34 eV, indirect. The least direct gap is 1.40 eV. That is in the zone of the magnetic cell, which is twice as large as the crystal's primitive cell and folds its bands."]}, "run_times": {"this_calculation": ["r²SCAN+rVV10 single point, 16 runs (spin-polarised): from 4 s (6 atoms, 60 k-points) to 12 s (6 atoms, 384 k-points) on 4 vCPUs (AMD EPYC), summing to 1.7 min.", "r²SCAN+rVV10 single point, 6 runs (spin-polarised): from 8 s (24 atoms, 24 k-points, light settings) to 16 s (24 atoms, 40 k-points, light settings) on 16 vCPUs, summing to 74 s.", "r²SCAN+rVV10 relaxation (6 atoms, 60 k-points, spin-polarised, 7 steps): 10 s on 4 vCPUs (AMD EPYC).", "r²SCAN+rVV10 relaxation, 3 runs (spin-polarised): from 6 s (12 atoms, 32 k-points, 5 steps) to 18 s (6 atoms, 144 k-points, 2 steps) on 16 vCPUs, summing to 41 s.", "r²SCAN+rVV10 single point with band energies, 2 runs (12 atoms, 192 k-points, spin-polarised): 11 s (bands at 12 k-points) and 17 s (bands at 47 k-points) on 16 vCPUs (Intel Xeon).", "Together these used 46 vCPU-minutes."]}}